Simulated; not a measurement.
{"molecule": "SbH2Cl", "what": "The cross section and rate for the ionisation of chlorodihydridoantimony by electrons, with its polarisability, in the gas", "formula": "H2ClSb", "about": "Each species is calculated as one molecule in vacuum, in its lowest form found. Molecules are chosen to fill series, and some have never been made.", "series": ["The ions of MH2Cl, in the gas", "The ions of SbClX2, in the gas", "The ions of SbH2X, in the gas", "The ions of SbHₙCl, in the gas", "The ions of SbH₃₋ₙClₙ, in the gas"], "method": {"structure": "The lowest form found of the neutral, a singlet, from starts that the learned potential OrbMol-v2 proposed. It was relaxed in ωB97X-D3(BJ), in PySCF.", "cross_section": "The binary-encounter-Bethe (BEB) model of Kim and Rudd (Phys. Rev. A 50, 3954), a formula with no fitted constant, on the binding and kinetic energies of Hartree–Fock orbitals from PySCF 2.15.1. Those are in def2-TZVP. The level with the largest share (92%) of the orbital that ωB97X-D3(BJ)'s ion lacks is moved to ωB97M-V's vertical ionisation energy, as is any that lies above that, and the others keep Hartree–Fock's energies, which are often too deep. The rates depend strongly on those levels, so they're rougher than the peak. It's the total over all the ions that a collision gives, but leaves out excitation followed by autoionisation. Orbitals of like energies are listed together. Atoms beyond Ne have that basis uncontracted, and SBKJC core potentials, after Huo and Kim (Chem. Phys. Lett. 319, 576). Ionisation from those cores is left out.", "on_G₀W₀'s_levels": "The same sum, on ωB97X-D3(BJ)'s orbitals in that basis, with their binding energies from PySCF's G₀W₀ (density-fitted, by analytic continuation), and with no level moved. Each estimates a band of the photoelectron spectrum, without spin–orbit coupling, though beyond about 20 eV a real band often breaks up into satellites. Levels that DFT puts deeper than 40 eV only keep DFT's energies, and are marked so. A level's make-up is Löwdin's, in the free atoms' orbitals.", "dipole_and_polarisability": "ωB97M-V without its VV10 term, in PySCF, with all electrons in x2c-TZVPPall and diffuse functions. The polarisability is the electronic part alone, from the dipole in small static fields."}, "checks_against_measurements": ["On 13 measured peak cross sections of main-group molecules (etchants, CO2 and halides of Si, Ga, Ge and Sn), BEB on Hartree–Fock's levels is off by a mean of 1.54 Å² (20.6%), and it misses the limits that were set beforehand (20% in values, 50% in their differences, and 85% of those with the right sign). Its mean signed error is -9.8%, and its largest is 3.71 Å². Its differences between related molecules are 38% off, and 10 of the 11 that are clearly not zero have the right sign. On those 13, BEB on G₀W₀'s levels is off by 22.7%, and misses the limits too. On 7 more (alcohols, oxides of nitrogen and C2H2), which are too few to judge, the two are off by 12.5% and 20.6%, or 16.1% and 19.5% with a rough value for SiMe4.", "The rates, and the cross sections away from the peak, aren't checked.", "On 240 measured photoelectron bands up to 20 eV, of 50 small closed-shell molecules with no metal (matched in order), G₀W₀ is off by a mean of 0.24 eV (1.6%) and at most 1.0 eV, which passes the limit of 3% that was set beforehand. On 58 measured first bands of closed shells, many with heavy atoms, G₀W₀ is off by a mean of 0.15 eV (1.3%) and at most 0.5 eV, which passes the limit of 3% that was set beforehand. Radicals' aren't checked.", "On 16 measured polarisabilities (of hydrides, halides, three metallocenes and OsO4), ωB97M-V is off by a mean of 0.31 Å³ (3.6%), which passes the limit of 6% that was set beforehand, as do its trends. It had no case like this one, so this counts as unchecked."], "vertical_ionisation_energy_eV": {"ωB97M-V": 9.96, "PBE0-D3(BJ)": 9.85, "r²SCAN-D4": 9.79, "B2GP-PLYP-D3(BJ)": 9.9, "CCSD(T)": 9.94}, "Hartree–Fock_orbitals_[binding_eV,kinetic_eV,electrons]": [[10.0, 14.3, 2, "moved to the ionisation energy"], [11.9, 21.1, 2], [12.7, 20.9, 2], [13.8, 14.5, 2], [13.8, 18.8, 2], [20.5, 9.8, 2], [29.2, 13.7, 2]], "BEB_cross_section_Å²": {"10 eV": 0.00859, "12 eV": 0.424, "15 eV": 1.71, "20 eV": 3.95, "30 eV": 6.67, "50 eV": 8.41, "70 eV": 8.46, "100 eV": 7.86, "200 eV": 5.82, "500 eV": 3.23, "1000 eV": 1.91}, "its_peak": {"eV": 60, "Å²": 8.53}, "BEB_rate_coefficient_for_Maxwellian_electrons_m³_per_s": {"kT = 2 eV": {"value": 2.6e-16, "with_the_methods'_highest_and_lowest_ionisation_energies": [2.6e-16, 2.9e-16]}, "kT = 3 eV": {"value": 2.2e-15, "with_the_methods'_highest_and_lowest_ionisation_energies": [2.2e-15, 2.3e-15]}, "kT = 5 eV": {"value": 1.4e-14, "with_the_methods'_highest_and_lowest_ionisation_energies": [1.4e-14, 1.4e-14]}, "kT = 10 eV": {"value": 6.8e-14, "with_the_methods'_highest_and_lowest_ionisation_energies": [6.8e-14, 6.9e-14]}}, "on_G₀W₀'s_levels": {"G₀W₀_levels_[binding_eV,kinetic_eV,electrons,make-up]": [[10.0, 15.8, 2, "43% Sb 5p, 28% Cl 3p"], [11.4, 21.8, 2, "77% Cl 3p"], [12.1, 19.9, 2, "79% Cl 3p"], [13.2, 14.0, 2, "40% H 1s, 36% Sb 5p"], [13.2, 18.8, 2, "60% Cl 3p, 22% Sb 5p"], [18.8, 10.0, 2, "56% Sb 5s, 25% H 1s"], [24.9, 13.6, 2, "85% Cl 3s"]], "BEB_cross_section_Å²": {"12 eV": 0.448, "15 eV": 1.98, "20 eV": 4.38, "30 eV": 7.31, "50 eV": 9.09, "70 eV": 9.09, "100 eV": 8.41, "200 eV": 6.19, "500 eV": 3.42, "1000 eV": 2.02}, "its_peak": {"eV": 59, "Å²": 9.19}, "BEB_rate_coefficient_for_Maxwellian_electrons_m³_per_s": {"kT = 2 eV": 2.9e-16, "kT = 3 eV": 2.4e-15, "kT = 5 eV": 1.5e-14, "kT = 10 eV": 7.4e-14}, "agreement": "Its first level, at 10.03 eV, is 1% above ωB97M-V's vertical ionisation energy without its spin–orbit shift. Its peak is 8% above that on Hartree–Fock's levels, and its rate at kT = 3 eV is 11% above theirs."}, "in_ωB97M-V": {"dipole_moment_D": 2.39, "mean_polarisability_Å³": 8.59}, "atoms_in_ωB97X-D3(BJ)_Å": "Sb 0.000 0.000 0.000; H 0.038 -1.438 -0.910; H -1.698 0.064 -0.107; Cl 0.353 1.396 -1.850", "run_times": ["ωB97X-D3(BJ) relaxations of a neutral species, with its vibrations, and its single points in four functionals and with spin–orbit coupling, and its ions at that structure, its Hartree–Fock orbitals and its dipole in small fields, in PySCF (4 atoms): 105 s on 4 vCPUs (AMD EPYC).", "ωB97X-D3(BJ) single points of a neutral and its cation, with the neutral's Hartree–Fock orbitals and G0W0 levels, in PySCF (4 atoms): 20 s on 4 vCPUs (AMD EPYC)."]}